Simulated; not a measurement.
{"formula": "Ag2Ga4Al3", "space_group": "P-1", "property": "Bader charges", "method": {"name": "r²SCAN, with Bader's analysis of the density", "program": "our DFT code", "known_error": "In our tests on over 100 crystals, our DFT code's and VASP's mean charges of an element differed by 0.01 e in the median, and by about 0.3 e at most, in perchlorates, where our DFT code's match a calculation with all the electrons."}, "notes": ["Sites are numbered by element in the order of the structure's list, and are given only where an element's atoms differ by 0.05 e or more.", "A Bader charge is not an oxidation state: in a salt it's usually smaller, and in an alloy it also counts how the atoms share the space.", "Our own script averages the atoms' charges, and gives any maximum of the density on a bond between two like atoms of a non-metal or metalloid to those atoms.", "Electrons between the atoms, as in an electride, count as an atom's unless the density has a maximum there."], "values": {"mean_charges_e": {"Ag": -0.62, "Ga": -0.36, "Al": 0.89}, "charges_of_unlike_sites_e": {"Ga1": -0.31, "Ga2": -0.4}, "mean_basin_volumes_Å3": {"Ag": 20.9, "Ga": 19.1, "Al": 13.1}}, "structure": {"cell": {"a": 4.498, "b": 4.737, "c": 8.379, "alpha": 90.98, "beta": 79.75, "gamma": 64.49}, "sites": [["Ag", "2i", 0.0012, 0.6488, 0.7118], ["Ga", "2i", 0.3583, 0.3274, 0.9478], ["Ga", "2i", 0.3564, -0.0235, 0.6717], ["Al", "1a", 0, 0, 0], ["Al", "2i", 0.2833, 0.7006, 0.3896]], "relaxed_in": "r²SCAN", "starting_structure": "a calculated one from the Alexandria database"}, "ground_state": {"method": "r²SCAN", "program": "our DFT code", "energy_above_hull_meV_per_atom": 125, "magnetic_order": "none"}, "run_times": {"this_property": ["Our DFT code, r²SCAN single point with Bader charges (9 atoms, 550 k-points): 19 s on 16 vCPUs (Intel Xeon)."]}}